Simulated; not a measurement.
{"formula": "Li2Pt(IO3)6", "space_group": "P3", "property": "point defect", "of": {"defect": "Mg on Li's site", "site": ["Li", "1a", 0, 0, 0]}, "method": {"name": "HSE06 supercell at one k-point, with the atoms held where r²SCAN left them after a search in PBEsol, and corrected for its size", "program": "VASP 6.6.1, with our DFT code for the band gap and the permittivities, and pydefect 0.10.1 for the correction"}, "notes": ["Charges from +1 to −1 were calculated, in a supercell of 81 atoms whose images lie 10.7 Å apart. There, at one mean-value k-point, away from Γ, VASP relaxed twelve defect structures with PBEsol, and then, with r²SCAN, the best at each charge that the defect held. A relaxation stops, often at its first step in the second functional, once it is predicted to gain under 4 meV more in the first or 8 meV in the second, and that gain is counted. One that runs out of steps may have up to 50 meV left. The size correction (after Kumagai and Oba) uses a static permittivity of 7.0 to 9.1 by axis. Of two sites it is on the one that is lowest at a charge of +1, by 0.11 eV in PBEsol. Its other charges were started only there, and on another site its levels may differ.", "Only the nearest neighbours are listed, so longer bonds may be left out.", "The remaining notes are on the crystal's structure and ground state.", "In our tests on compounds of Rh, Ir, Pd, Pt or Au with oxygen or a halogen, the gap in r²SCAN was typically 30 to 50% narrower than HSE06's, which may itself be too wide."], "caution": "Some of these results are doubtful; see the notes after them.", "values": {"host_band_gap_eV": 3.54, "stable_charges": [1, 0, -1], "transition_levels": [{"charges": "+1/0", "above_valence_band_eV": 2.39, "below_conduction_band_eV": 1.15}, {"charges": "0/-1", "above_valence_band_eV": 2.63, "below_conduction_band_eV": 0.91}]}, "structure": {"cell": {"a": 9.285, "c": 5.289}, "sites": [["Li", "1a", 0, 0, 0], ["Li", "1b", "1/3", "2/3", 0.4549], ["Pt", "1c", "2/3", "1/3", 0.553], ["I", "3d", 0.0072, 0.3612, 0.9132], ["I", "3d", 0.3048, 0.3024, 0.4236], ["O", "3d", 0.057, 0.2149, 0.7768], ["O", "3d", 0.1135, 0.5337, 0.6994], ["O", "3d", 0.1717, 0.7229, 0.2343], ["O", "3d", 0.2189, 0.1233, 0.2195], ["O", "3d", 0.463, 0.2088, 0.7655], ["O", "3d", 0.5294, 0.3875, 0.3231]], "relaxed_in": "r²SCAN", "starting_structure": "a guess, made by putting other elements into another crystal's structure, and relaxing or resizing it with learned potentials"}, "ground_state": {"method": "r²SCAN", "program": "our DFT code", "energy_above_hull_meV_per_atom": 0, "magnetic_order": "none"}, "notes_on_the_results": {"notes": ["VASP then ran HSE06 on four of the defect's structures and on the perfect cell, with the atoms held. Those are the states that were stable in r²SCAN or might become so, and the hybrid hasn't tested any other charge. The valence-band top is the perfect cell's highest level, moved by r²SCAN's step from its k-point to the true top, and the gap of 3.5 eV is HSE06's by our DFT code. These values leave out spin–orbit coupling, which narrows the ground state's gap by 0.04 eV.", "As the Fermi level rises through the gap, the defect's charge goes from +1 to 0, then −1. (+1/0) lies 2.39 eV above the valence-band top and 1.15 eV below the conduction-band bottom. (0/−1) lies 2.63 eV above the valence-band top and 0.91 eV below the conduction-band bottom.", "Counting from the valence-band top, the study from r²SCAN's energies, in the same gap, has (+1/0) at 2.31 eV; (0/−1) unsettled at 2.86 eV. That study's energy at a charge of 0 isn't plain r²SCAN's, whose self-interaction tends to spread a carrier. The trapped electron's energy is taken from its orbital, as calculated in the same structure without that carrier.", "At a charge of +1, it has 6 O at 2.07 Å, where Li had 6 O at 2.11 to 2.14 Å. At a charge of 0, with one unpaired electron and 69% of the atoms' spin on one Pt, it has 6 O at 2.05 to 2.10 Å, where Li had 6 O at 2.11 to 2.14 Å. At a charge of −1, it has 6 O at 2.04 to 2.08 Å, where Li had 6 O at 2.11 to 2.14 Å, and one O atom has moved 1.4 Å off its site.", "With self-interaction taken out, the study in r²SCAN traps an electron 1.23 eV from the conduction-band bottom, at a charge of 0. Methods can differ by half an eV or more on such a carrier, even on one structure.", "At a charge of −1 the extra electrons spread widely from each of the search's usual starting structures that settled in PBEsol, whose conduction band lies too low. So four distorted starting structures were relaxed again at a k-point where that band lies 0.10 eV higher. The lowest structure that kept those electrons localised was relaxed in r²SCAN at the usual k-point, and kept them there too.", "The charge 0 is stable by only 0.12 eV, which is within this method's error, so it may not be stable at all. In the study in r²SCAN, the last electron at a charge of −1 is bound hardly more deeply, if at all, than one that traps itself in the perfect crystal, which gains 0.83 eV with its self-interaction avoided. So it may belong or pass to the host, and that charge may not be stable. In such a compound of Pt, HSE06's gap may be too wide as well as too narrow, and the levels' depths err with it."], "on_the_method": {"known_error": "Twenty donors' levels were 0.13 eV from measured ones on average, but the eight deeper than 0.1 eV were 0.3 off and the worst 1.2."}}, "run_times": {"this_property": ["Our DFT code, r²SCAN single point (27 atoms, 36 k-points): 47 s on 4 vCPUs (Intel Xeon).", "Our DFT code, HSE06 single point with band energies (27 atoms, 36 k-points, bands at 4 k-points): 3.2 min on 16 vCPUs (AMD EPYC).", "Our DFT code, r²SCAN single point with band energies (27 atoms, 48 k-points, bands at 4 k-points): 47 s on 4 vCPUs (Intel Xeon).", "Our DFT code, r²SCAN DFPT Γ-point phonons, permittivity and Born charges with their ground state (27 atoms, 36 k-points, further k-points of its own for the field's response): 3.4 min on 16 vCPUs (Intel Xeon).", "pydefect, finite-size charge corrections, 21 runs: 2 s each on 4 vCPUs, summing to 42 s.", "Its runs, timed or not, include those on the perfect crystal, and the semilocal search for the defect's structures."]}}